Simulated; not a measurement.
{"formula": "ScAu3", "space_group": "Pmmn", "property": "shifts of the vibrations at Γ with pressure", "method": {"name": "harmonic modes at Γ, from force constants by perturbation theory in r²SCAN, in cells with 2% less and more volume, with the shape and atoms relaxed", "program": "The DFT code, with our own scripts for the modes and their slopes", "known_error": "In our only test on a metal, Sb, the slope was nearly twice the measured one, while in 14 insulators without moments, half of 62 measured slopes, all under 10 cm⁻¹ per GPa, were met within 0.4."}, "notes": ["A Grüneisen parameter is −d ln ν/d ln V, and a slope is that times the frequency over the bulk modulus, both at zero pressure and 0 K.", "In our tests, two codes' Grüneisen parameters differed by up to 0.15 for lines above 170 cm⁻¹, and mostly by up to 0.4 for those from 90 to 150, and none under 90 was compared. For a line near 90 cm⁻¹ that pressure softens fast, they were −5.9 and −4.4.", "In our tests on 20 non-magnetic metals in r²SCAN, 1.5 times the k-points along each axis changed the highest line's Grüneisen parameter by 3% or less in 18, and by 10 and 14% in the other two.", "The k-points can move a metal's low modes far: in our tests a denser mesh raised one by half in one metal, and made a large imaginary one real in another.", "The values leave out spin–orbit coupling."], "caution": "Some of these results are doubtful; see the notes after them.", "structure": {"origin_choice": 2, "cell": {"a": 4.861, "b": 5.894, "c": 5.01}, "sites": [["Sc", "2a", 0.25, 0.25, 0.1549], ["Au", "2b", 0.25, 0.75, 0.1563], ["Au", "4e", 0.25, 0.5022, 0.6618]], "relaxed_in": "r²SCAN", "starting_structure": "a calculated one from the Materials Cloud three-dimensional crystals database, as copied in the data set Massive Atomic Diversity"}, "values": {"highest_mode_slope_cm-1_per_GPa": 3.5, "highest_mode_gruneisen_parameter": 2.21, "least_gruneisen_parameter_of_modes_from_50_cm-1": 2.19, "modes": [{"frequency_cm-1": 55, "symmetry": "B3g", "allowed_in": "Raman", "gruneisen_parameter": 2.3, "slope_cm-1_per_GPa": 1.0, "kinetic_energy_and_motion": "Au 97%"}, {"frequency_cm-1": 61, "symmetry": "Au", "allowed_in": "neither Raman nor infrared", "gruneisen_parameter": 3.1, "slope_cm-1_per_GPa": 1.4, "kinetic_energy_and_motion": "Au 100%"}, {"frequency_cm-1": 62, "symmetry": "Ag", "allowed_in": "Raman", "gruneisen_parameter": 2.3, "slope_cm-1_per_GPa": 1.1, "kinetic_energy_and_motion": "Au 98%"}, {"frequency_cm-1": 66, "symmetry": "B2g", "allowed_in": "Raman", "gruneisen_parameter": 2.7, "slope_cm-1_per_GPa": 1.3, "kinetic_energy_and_motion": "Au 97%"}, {"frequency_cm-1": 75, "symmetry": "B2u", "allowed_in": "infrared", "gruneisen_parameter": 2.5, "slope_cm-1_per_GPa": 1.4, "kinetic_energy_and_motion": "Au 100%"}, {"frequency_cm-1": 78, "symmetry": "B3g", "allowed_in": "Raman", "gruneisen_parameter": 2.3, "slope_cm-1_per_GPa": 1.3, "kinetic_energy_and_motion": "Au 97%"}, {"frequency_cm-1": 89, "symmetry": "B3u", "allowed_in": "infrared", "gruneisen_parameter": 3.3, "slope_cm-1_per_GPa": 2.2, "kinetic_energy_and_motion": "Au 100%"}, {"frequency_cm-1": 90, "symmetry": "B2u", "allowed_in": "infrared", "gruneisen_parameter": 2.9, "slope_cm-1_per_GPa": 2.0, "kinetic_energy_and_motion": "Au 100%"}, {"frequency_cm-1": 94, "symmetry": "B3g", "allowed_in": "Raman", "gruneisen_parameter": 2.5, "slope_cm-1_per_GPa": 1.7, "kinetic_energy_and_motion": "Au 97%"}, {"frequency_cm-1": 99, "symmetry": "B1g", "allowed_in": "Raman", "gruneisen_parameter": 3.0, "slope_cm-1_per_GPa": 2.2, "kinetic_energy_and_motion": "Au 100%"}, {"frequency_cm-1": 100, "symmetry": "Ag", "allowed_in": "Raman", "gruneisen_parameter": 3.6, "slope_cm-1_per_GPa": 2.7, "kinetic_energy_and_motion": "Au 97%"}, {"frequency_cm-1": 102, "symmetry": "B2g", "allowed_in": "Raman", "gruneisen_parameter": 2.6, "slope_cm-1_per_GPa": 2.0, "kinetic_energy_and_motion": "Au 89%"}, {"frequency_cm-1": 116, "symmetry": "B1u", "allowed_in": "infrared", "gruneisen_parameter": 3.3, "slope_cm-1_per_GPa": 2.9, "kinetic_energy_and_motion": "Au 100%"}, {"frequency_cm-1": 122, "symmetry": "B1u", "allowed_in": "infrared", "gruneisen_parameter": 2.5, "slope_cm-1_per_GPa": 2.3, "kinetic_energy_and_motion": "Au 99%"}, {"frequency_cm-1": 123, "symmetry": "Ag", "allowed_in": "Raman", "gruneisen_parameter": 2.5, "slope_cm-1_per_GPa": 2.3, "kinetic_energy_and_motion": "Au 94%"}, {"frequency_cm-1": 191, "symmetry": "B2u", "allowed_in": "infrared", "gruneisen_parameter": 2.75, "slope_cm-1_per_GPa": 4.0, "kinetic_energy_and_motion": "Sc 92%"}, {"frequency_cm-1": 192, "symmetry": "B3g", "allowed_in": "Raman", "gruneisen_parameter": 3.01, "slope_cm-1_per_GPa": 4.3, "kinetic_energy_and_motion": "Sc 91%"}, {"frequency_cm-1": 197, "symmetry": "B3u", "allowed_in": "infrared", "gruneisen_parameter": 2.31, "slope_cm-1_per_GPa": 3.4, "kinetic_energy_and_motion": "Sc 93%"}, {"frequency_cm-1": 202, "symmetry": "B1u", "allowed_in": "infrared", "gruneisen_parameter": 2.19, "slope_cm-1_per_GPa": 3.3, "kinetic_energy_and_motion": "Sc 92%"}, {"frequency_cm-1": 205, "symmetry": "B2g", "allowed_in": "Raman", "gruneisen_parameter": 2.38, "slope_cm-1_per_GPa": 3.7, "kinetic_energy_and_motion": "Sc 87%"}, {"frequency_cm-1": 207, "symmetry": "Ag", "allowed_in": "Raman", "gruneisen_parameter": 2.21, "slope_cm-1_per_GPa": 3.5, "kinetic_energy_and_motion": "Sc 89%"}], "bulk_modulus_GPa": 133, "percent_change_of_axes_for_1_percent_of_volume": {"a": 0.31, "b": 0.49, "c": 0.21}}, "ground_state": {"method": "r²SCAN", "program": "dft", "energy_above_hull_meV_per_atom": 10, "magnetic_order": "none"}, "notes_on_the_results": {"notes": ["If it's really a metal, free electrons largely hide the infrared lines.", "A separate calculation of its harmonic spectrum, by frozen waves, found no imaginary mode at its own wavevectors.", "The remaining notes are on the crystal's structure and ground state.", "Learned potentials relaxed some other structures of this formula and put them higher, and DFT didn't calculate them, so one may still be lower."]}, "run_times": {"this_property": ["r²SCAN relaxation in a fixed cell, 6 runs (8 atoms, 588 k-points): from 11 s (2 steps) to 17 s (3 steps) on 16 vCPUs (AMD EPYC), summing to 83 s.", "r²SCAN DFPT Γ-point phonons with their ground state, 3 runs (8 atoms, 588 k-points): 9.0 to 11 min each on 16 vCPUs (AMD EPYC), summing to 29 min.", "Together these used 8.2 vCPU-hours."]}}